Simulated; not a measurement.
{"series": "Scattering at Ni2Al3(11-20), with about 8 annealed adsorbed atoms on each nm²", "what_changes": "the element", "about": "These values are gathered from the members' own records, and the series may have further members that aren't given here. A pair of members is compared in the methods that have both. The methods disagree on it if two put it in opposite orders, each by more than any stated margin, and it's otherwise too close to tell if one is within that margin. Signs are counted likewise. A percentage is null where the mean size is within the margin. Agreement between methods doesn't show that they're right.", "quantities": [{"quantity": "drift_lost", "methods_and_checks": ["Plane-wave PAW DFT in the DFT code gave the probabilities with which the face reflects each Bloch state at the Fermi level of a half-infinite crystal into each other one. Boltzmann's equation then gave what that costs a current along the face, with the crystal's own band velocities and one mean free path for all states. Nothing is fitted. Structures were relaxed in r²SCAN (with rVV10 under a sheet), in cells about 1 nm wide, but for steps and ordered layers. A learned potential first relaxed any defects and roughness, and annealed or melted any cover that was laid at random, which may have ordered. All methods share those structures. Faces and their endings were chosen by their geometry, and not by their energies. drift_lost is 0 for a face that keeps every electron's velocity along it, and 1 for a diffuse one, and it passes 1 where electrons are turned back. One minus it is the specularity that gives a thick film the same resistivity under Fuchs' boundary condition on this crystal's own Fermi surface. That isn't the one that the free-electron formula would fit, nor the share that keeps its wavevector. The added resistivity times the thickness is for one such face on a film that is much thicker than the mean free path, and doesn't depend on that path. Both are means over the current's directions in the face, unless one is named. A point defect's cross-section is the rise in drift_lost over the flat bare face's, times the area for each defect. The atoms are frozen. Left out are roughness on scales beyond the cell, any conduction by surface states or by a covering layer itself, collisions while an electron lingers at the face, and a thin film's own quantised bands. This method missed its lab check. The main method differed from 14 measured rises in resistivity of thin single-crystal films, of 6 elemental metals, by a factor of 1.8 on average (all too low), with a guessed roughness or cover and the other face diffuse. In the one magnet it was over fourfold too low. It differed from 12 measured effects of covering or roughening a face by a factor of 2.0 on average, and on differences between one metal's covers did hardly better than predicting none. Nearly all of those measurements are from one laboratory. No compound has a firm check. Earlier calculations of scattering at faces missed too. For adsorbates in eight small cells, a cutoff of 570 eV, a thicker slab and a denser self-consistent mesh each moved drift_lost by at most 1.5%, four times the summed k-points by at most 3% (but one bare face's by 7%), and a deeper and finer relaxation by at most 6%. Cells 1.5 times as wide moved it by at most 3% for four rough faces and by +13% for an oxidised one, and raised four lone adsorbates' cross-sections by 0 to 23%. A smearing of 0.2 eV can itself change a face's reflections. Quantum wave packets, in tight-binding models fitted to DFT, were run on wide unrelaxed films 4 to 10 nm thick, with a lifetime of 15 fs. Their rise over the bulk's resistivity was the following multiple of this model's for the same finite film: 1.07 to 1.4 for rough Cu(111) and Cu(100), 1.4 to 1.6 for rough Rh(111), 1.6 to 2.4 for rough Mo(100), 0.8 to 0.9 for flat Cu(111), 1.2 to 1.3 for flat Rh(111), and 1.6 to 1.9 for flat Mo(100). On flat Cu(100) they gave a rise of 2 to 4%, where this model gives under 0.5%."], "members": [{"member": "flat and bare", "r²SCAN": 0.084, "PBEsol": 0.11, "LAK": 0.069}, {"member": "about 8 O atoms on each nm², laid at random and annealed", "r²SCAN": 0.816, "PBEsol": 0.81, "LAK": 0.818}], "agreement": {"margin": 0.02, "all methods": {"on_each_member's_sign": {"agree": 2, "disagree": 0}, "on_each_pair's_order": {"agree": 1, "disagree": 0}}, "PBEsol against r²SCAN": {"on_each_member's_sign": {"agree": 2, "disagree": 0}, "on_each_pair's_order": {"agree": 1, "disagree": 0}, "mean_difference": 0.01, "mean_absolute_difference_as_percent_of_the_mean_size": 3.6, "mean_absolute_difference_in_changes_between_members_as_percent_of_their_mean_size": 4.4}, "LAK against r²SCAN": {"on_each_member's_sign": {"agree": 2, "disagree": 0}, "on_each_pair's_order": {"agree": 1, "disagree": 0}, "mean_difference": -0.0065, "mean_absolute_difference_as_percent_of_the_mean_size": 1.9, "mean_absolute_difference_in_changes_between_members_as_percent_of_their_mean_size": 2.3}}}]}